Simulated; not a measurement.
{"property": "capture of carriers at a defect's level", "host": "β-Si₃N₄", "formula": "Si3N4", "space_group": "P6_3/m", "defect": "B on a site of Si next to C on a site of N", "symbol": "B_Si–C_N", "level": "(0/-1)", "lies_on": "site 1 of N's 2 kinds (3 Si at a mean 1.73 Å in the crystal)", "series": ["Capture at the levels of B_Si–C_N in β-Si₃N₄", "Capture at the (0/-1) level of B_Si in β-Si₃N₄, alone and with a neighbouring defect", "Capture at the (0/-1) level of C_N in β-Si₃N₄, alone and with a neighbouring defect"], "method": "Every value is calculated by DFT, and not measured, in our plane-wave PAW DFT code. Each is under its method's name: the screened hybrid HSE06; DD-r²SCAN, which is r²SCAN with a share of 1/ε∞ = 0.248 of unscreened exact exchange; the middle-range hybrid HISS; or plain r²SCAN, whose gap is too narrow. The cell has 168 sites, on r²SCAN's lattice, with one mean-value k-point and smooth cutoffs centred on 480 eV (HSE06 and HISS) and 510 eV (DD-r²SCAN and r²SCAN). Each charge's start came from a search of many sites, shapes and spins in r²SCAN and HSE06, on an earlier build. HSE06 relaxed those starts. To find two states that a downhill path joins, one charge's structure is then given the other charge and relaxed. Each method relaxed both states at those spins, and followed each along the line through the minima, with closed shells kept unpolarised. Lower electronic states were searched for at both minima's structures, and not at the other points. The points take a looser SCF tolerance than the default, which moved a test's energy by under 0.2 meV. Where the carrier leaves its orbital on the defect, the difference of the two curves is extended as a straight line. Levels have Kumagai and Oba's correction (Phys. Rev. B 89, 195205), and count from that method's own band edges. The ions beyond the cell are added, as a second vibration that a point charge displaces, to the relaxation energies, Huang–Rhys factors, light, barriers and cross-sections. Cross-sections follow Alkauskas, Yan and Van de Walle (Phys. Rev. B 90, 075202), on each method's anharmonic curves. All take HSE06's electron–phonon coupling with the bands within 26 meV of the edge, uncorrected for the cell's charge, and a point charge's Sommerfeld factor at HSE06's harmonic mean mass. That analysis is by our own code. There is no spin–orbit coupling, dispersion term, vibrational entropy or narrowing of the gap by vibrations.", "lab_check": {"result": "This kind missed most of the marks that were set before it was compared with measurements. Only its levels passed. The figures are HSE06's, mostly for Si, Ge and GaN, and no gate oxide or silicon nitride was checked.", "levels": "Passed in HSE06 and DD-r²SCAN, and missed in the other two. 55 of 57 were found, and missed by 0.13 eV on average (10% of the gap), and by up to 0.67. DD-r²SCAN's missed by 0.13, HISS's by 0.18 and r²SCAN's by 0.28. Differences within a host missed by 0.14 eV, which is 90% of their mean size, though those over 0.2 eV had the right sign in 93% of pairs. The only three in oxides (Ga₂O₃ and ZnO) were all about 0.4 eV too shallow (34 to 71% of their depth). HSE06's gaps of GaN and AlN are 8% too narrow, and the other hybrids' 5 to 16% too wide. Oxides' gaps may be further off.", "relaxation_energies": "Missed. 20 were too large by 0.17 eV on average (53% of the measured mean), as an offset and not a factor, and the other hybrids' were larger still. In GaN about 0.07 eV of that comes from how the measured ones are defined. Changes within a host were good to 28%, and those over 0.1 eV had the right sign in 96% of pairs. Ten phonon energies were 37% too low, largely as they leave out the ions beyond the cell.", "light": "Missed. All 16 energies were too low, by 0.45 eV on average (17%; DD-r²SCAN's missed by 12% and HISS's by 11%) and by up to 1.3 in ZnO, though changes over 0.2 eV within a host all had the right sign. Ten widths in GaN were within 11% on average, but their order was unreliable.", "cross_sections": "Missed badly. 30 of 44 got a value. The 16 that release under three times their relaxation energy were off by a median factor of 10, and by up to 10⁵. The other 14 were off by a median factor of about 6,000, and by up to 10¹⁰ or more, nearly all too low, as were all 7 at attractive centres.", "barriers": "Missed. The cross-sections' own had a value for only 11, which missed by 0.02 eV on average, or as much as their size. Of the 16 classical barriers on the curves, 8 were under 0.1 eV, and the rest were 0.12 to 2.3 eV. So a high barrier or a small cross-section here doesn't show that the real capture is slow."}, "known_error": "A random sample, of 69 levels of 25 defects, was repeated in HSE06 in a cell about twice as large, at one k-point. In gaps over 2 eV the levels moved by 0.3% of the gap on average, the relaxation energies by 1.5% of their mean and the barriers by 5% of theirs. In narrower gaps those were 1.3%, 7% and 27%, the last mostly in a few cases. Cross-sections typically moved under twofold, but at worst by over 10⁵ (in Ge). By the later, fuller set of those repeats, about one in nine distances between the minima, and one in seven Huang–Rhys factors, moved by 10% or more. Searching 26 crossings in all coordinates changed their barriers by about 20% of their mean, and lowered 5 by over 0.1 eV. In a small cell, VASP's HSE06 repeated 172 sums of the two relaxation energies to 0.3% of their mean in the wider gaps, and to 0.5% in the narrower. In one more it ended in another electronic state, and was 55% higher. A barrier that rests on an extended curve is rough. Searching 61 defects again, with three times the random moves, found a lower state at 7 of their 183 stable charges (4%).", "definitions": "Q is the mass-weighted distance along the straight line from the higher charge's minimum (x = 0) to the lower's (x = 1). A charge's relaxation energy is its energy at the other's structure above its own minimum. Its phonon energy is from the cell's curvature along Q about that minimum, and its Huang–Rhys factor counts the phonons in its relaxation. A barrier on the curves is the least classical energy at which the two states meet, with the carrier at its band's edge. Tunnelling or a crossing off the line can make a real activation energy far lower, and a repulsive centre's field adds to it. Marcus's is (released − λ)²/4λ, for the mean relaxation energy λ, where the two are within twofold. A capture is inverted if it releases more than the final charge's relaxation energy. Light's energies are vertical ones, between the level and that band's edge. They're given where they lie in the gap and both charges keep the carrier on the defect, and don't show that it glows. A width is at half height, for a Gaussian. It takes one vibration along the line for all those in the cell, and so is narrower than they would give wherever soft and stiff ones both take part. A cross-section is for direct capture by many phonons alone, into one final structure, and is the coefficient over √(3kT/m), with the density-of-states mass. It leaves out capture through excited or hydrogen-like states, other vibrations, Auger capture and light, so a real one can be far larger. The carrier is taken to be in its band, though many oxides trap holes by themselves. A host's atom between the sites, with an empty site beside it, has sometimes just swung aside by about 1 Å, with its bonds whole. A small v is a vacancy.", "notes_with_values_in_HSE06_unless_they_name_another_method": ["Some of these results are doubtful; see the notes after them."], "band_gap_eV": {"HSE06": 5.77, "DD-r²SCAN": 6.95, "HISS": 6.62, "r²SCAN": 4.99}, "level_above_valence_band_eV": {"HSE06": 1.68, "DD-r²SCAN": 1.95, "HISS": 1.97, "r²SCAN": 0.9}, "distance_between_the_minima_u½Å": {"HSE06": 3.32, "DD-r²SCAN": 3.18, "HISS": 3.31, "r²SCAN": 3.01}, "longest_move_of_an_atom_Å": {"HSE06": 0.56, "DD-r²SCAN": 0.53, "HISS": 0.55, "r²SCAN": 0.5}, "part_of_each_relaxation_energy_from_ions_beyond_the_cell_eV": 0.21, "states": [{"charge": 0, "net_spin_μB": 0, "structure_in_HSE06": "One B lies on a 4-fold site of Si, with 3 N at 1.57 to 1.63 Å and 1 C at 1.76 Å. One C lies 0.57 Å from a 3-fold site of N, with 1 N at 1.75 Å, 1 B at 1.76 Å and 2 Si at 1.90 Å. Those two atoms are 1.76 Å apart.", "relaxation_energy_eV": {"HSE06": 0.89, "DD-r²SCAN": 0.83, "HISS": 0.91, "r²SCAN": 0.58}, "phonon_energy_meV": {"HSE06": 56, "DD-r²SCAN": 47, "HISS": 55, "r²SCAN": 35}, "Huang_Rhys_factor": {"HSE06": 14.0, "DD-r²SCAN": 15.0, "HISS": 14.0, "r²SCAN": 12.0}}, {"charge": -1, "net_spin_μB": 1, "structure_in_HSE06": "One B lies on a 4-fold site of Si, with 3 N at 1.62 Å and 1 C at 1.64 Å. One C lies on a 3-fold site of N, with 1 B at 1.64 Å and 2 Si at 1.82 Å. Those two atoms are 1.64 Å apart.", "relaxation_energy_eV": {"HSE06": 3.46, "DD-r²SCAN": 3.52, "HISS": 3.87, "r²SCAN": 2.96}, "phonon_energy_meV": {"HSE06": 47, "DD-r²SCAN": 49, "HISS": 49, "r²SCAN": 47}, "Huang_Rhys_factor": {"HSE06": 71.0, "DD-r²SCAN": 70.0, "HISS": 76.0, "r²SCAN": 60.0}}], "electron_capture": {"reaction": "B_Si–C_N(0) + e⁻ → B_Si–C_N(-1)", "centre": "neutral", "energy_released_eV": {"HSE06": 4.09, "DD-r²SCAN": 5.0, "HISS": 4.65, "r²SCAN": 4.09}, "barrier_rests_on_an_extended_curve_in": "HSE06, DD-r²SCAN, HISS and r²SCAN", "barrier_on_the_curves_eV": {"HSE06": 0.04, "HISS": 0.05, "r²SCAN": 0.05}, "emitted_light_eV": {"HSE06": 0.63, "DD-r²SCAN": 1.48, "HISS": 0.78, "r²SCAN": 1.13}, "its_width_at_0_K_eV": {"DD-r²SCAN": 1.08}, "absorbed_light_that_frees_the_carrier_eV": {"HSE06": 4.98, "DD-r²SCAN": 5.83, "HISS": 5.57, "r²SCAN": 4.67}, "doubts_on_the_cross_section": "With the coupling at B_Si–C_N(0) instead, HSE06 gives 5.3e-16 cm².", "direct_multiphonon_cross_section_at_300_K_cm²": {"HSE06": 1.5e-14, "DD-r²SCAN": 7.1e-16, "HISS": 1.1e-14, "r²SCAN": 5.7e-15}, "its_range_among_the_hybrids_in_decades": 1.3, "in_HSE06": {"coupling_eV_per_u½Å": 0.062, "coupling_taken_at": "B_Si–C_N(-1)", "Sommerfeld_factor_at_300_K": 1.0, "coefficient_at_300_K_cm³_per_s": 2.1e-07, "cross_section_cm²": {"150 K": 1.9e-14, "450 K": 1.4e-14}, "its_activation_energy_near_300_K_eV": -0.01}}, "hole_capture": {"reaction": "B_Si–C_N(-1) + h⁺ → B_Si–C_N(0)", "centre": "attractive", "energy_released_eV": {"HSE06": 1.68, "DD-r²SCAN": 1.95, "HISS": 1.97, "r²SCAN": 0.9}, "barrier_on_the_curves_eV": {"HSE06": "not found, as the level stops moving", "DD-r²SCAN": "not found, as the level stops moving", "HISS": "not found, as the level stops moving"}, "emitted_light_eV": {"HSE06": 0.79, "DD-r²SCAN": 1.12, "HISS": 1.06, "r²SCAN": 0.32}, "absorbed_light_that_frees_the_carrier_eV": {"HSE06": 5.14, "DD-r²SCAN": 5.47, "HISS": 5.85, "r²SCAN": 3.86}, "doubts_on_the_cross_section": "An attractive centre often captures much faster through its hydrogen-like states. A value over 4.2e-14 cm² passes what s-wave scattering allows at 300 K, so it only shows that the capture is very fast.", "direct_multiphonon_cross_section_at_300_K_cm²": {"r²SCAN": 1.2e-13}, "in_HSE06": {"coupling_eV_per_u½Å": 0.03, "coupling_taken_at": "B_Si–C_N(0)", "Sommerfeld_factor_at_300_K": 21.0}}, "agreement_between_methods": {"the_level_lies": {"in the gap's lower half": "HSE06, DD-r²SCAN, HISS and r²SCAN"}, "the_electron's_capture_is": {"inverted": "HSE06, DD-r²SCAN, HISS and r²SCAN"}, "the_hole's_capture_is": {"inverted": "HSE06, DD-r²SCAN, HISS and r²SCAN"}, "range_of_λ_among_the_hybrids_as_percent_of_its_mean": 10}, "atoms_in_HSE06": {"orbital_that_takes_the_carrier": "By Löwdin's projections at x = 0.4 and one k-point, which can make like atoms differ, it has 58% on C1 (mostly p) and 19% on N4 (mostly p), and 1% on the half of the atoms that is furthest from the defect.", "bonds_and_near_distances_that_change_most_Å_from_0_to_-1": ["N4–C1 1.750 → 2.859", "Si4–N4 1.881 → 1.732", "Si5–N4 1.880 → 1.731", "Si3–N4 1.869 → 1.744", "B1–C1 1.762 → 1.637", "Si2–C1 1.898 → 1.818"], "columns": "atom | place at x = 0, in Å from the defect's middle | move to x = 1, in Å | moments at x = 0 and 1, in μB | Bader charges likewise", "nearest_atoms": ["B1 | 0.78 0.35 -0.22 | -0.03 -0.01 -0.11 | 0.00 0.03 | 2.15 2.18", "C1 | -0.78 -0.35 0.22 | 0.04 0.01 -0.56 | 0.00 0.58 | -1.68 -2.17", "N1 | 1.63 -0.05 1.03 | -0.11 -0.06 -0.01 | 0.00 0.02 | -2.34 -2.32", "N2 | 0.55 1.94 -0.32 | 0.02 0.01 -0.02 | 0.00 0.00 | -2.33 -2.33", "N3 | 1.45 -0.14 -1.62 | 0.07 0.04 -0.07 | 0.00 0.02 | -2.31 -2.31", "N4 | -0.87 -0.38 1.97 | -0.03 -0.01 0.55 | 0.00 0.05 | -1.98 -2.38", "Si1 | -2.29 0.68 -0.28 | 0.03 -0.01 -0.05 | 0.00 0.07 | 3.10 3.11", "Si2 | -1.06 -2.16 -0.28 | 0.01 0.03 -0.05 | 0.00 0.07 | 3.10 3.11", "Si3 | 0.79 0.33 2.44 | -0.08 -0.05 0.04 | 0.00 0.01 | 3.16 3.18", "Si4 | -1.09 -2.18 2.50 | 0.00 0.06 0.06 | 0.00 0.01 | 3.16 3.19", "Si5 | -2.32 0.69 2.50 | 0.05 -0.04 0.07 | 0.00 0.01 | 3.16 3.19", "N5 | -0.90 -0.40 -3.13 | 0.01 0.01 -0.06 | 0.00 0.05 | -2.39 -2.38"]}, "curves_in_HSE06": {"columns": "x | Q in u½Å | the cell's energy in eV above its own minimum, of B_Si–C_N(0) | of B_Si–C_N(-1). Brackets mark a point that the curve leaves out, as one charge's electrons are changing their state there or before it, and a dash one that wasn't obtained.", "points": ["-0.48 | -1.58 | 2.670 | –", "-0.41 | -1.37 | 1.663 | –", "-0.28 | -0.94 | 0.554 | (4.625)", "0.00 | 0.00 | 0.000 | 3.252", "0.20 | 0.66 | 0.086 | 2.090", "0.40 | 1.33 | 0.234 | 1.131", "0.60 | 1.99 | 0.377 | 0.484", "0.80 | 2.66 | 0.515 | 0.117", "1.00 | 3.32 | 0.684 | 0.000", "1.22 | 4.05 | 0.955 | 0.132", "1.46 | 4.87 | 1.440 | 0.593", "1.72 | 5.71 | 2.179 | 1.399", "1.98 | 6.58 | 3.243 | 2.607"]}, "host_crystal": {"primitive_cell_Å": ["0.0000 0.0000 -2.9061", "3.8027 -6.5865 0.0000", "-7.6055 0.0000 0.0000"], "supercell_matrix": [[0, 2, 1], [0, 1, -1], [-4, -1, 0]], "nearest_image_Å": 13.2, "means_over_directions_in_r²SCAN": {"optical_permittivity": 4.02, "static_permittivity": 7.75, "mean_longitudinal_optical_phonon_meV": 130}, "masses_of_one_band_and_valley_in_HSE06": {"electron": {"density_of_states": 0.71, "harmonic_mean": 0.47}, "hole": {"density_of_states": 1.0, "harmonic_mean": 0.96}}}, "notes_on_the_results": {"notes_with_values_in_HSE06_unless_they_name_another_method": ["In HSE06, DD-r²SCAN and HISS the level stops moving along the line before it reaches the valence band. An excited state, which an extended curve may follow, or other motions could still take it there, so this doesn't show that holes are captured slowly."]}, "run_times": ["HSE06 relaxation and search for lower electronic states in our DFT code, 3 runs (168 atoms): 17 to 24 s each on one H100.", "HSE06 in our DFT code: both charges' relaxations, the points of both curves, and the searches for lower electronic states (168 atoms): 162 s on one H100.", "HSE06 relaxation of the perfect supercell, and band edges in the primitive cell, in our DFT code (168 atoms): 27 s on one H200.", "HSE06 electron–phonon couplings with the band edges in our DFT code (168 atoms): 110 s on one H100.", "DD-r²SCAN in our DFT code: both charges' relaxations, the points of both curves, and the searches for lower electronic states (168 atoms): 159 s on one H100.", "DD-r²SCAN relaxation of the perfect supercell, and band edges in the primitive cell, in our DFT code (168 atoms): 17 s on one H200.", "HISS in our DFT code: both charges' relaxations, the points of both curves, and the searches for lower electronic states (168 atoms): 156 s on one H100.", "HISS relaxation of the perfect supercell, and band edges in the primitive cell, in our DFT code (168 atoms): 37 s on one H200.", "r²SCAN in our DFT code: both charges' relaxations, the points of both curves, and the searches for lower electronic states (168 atoms): 534 s on 32 vCPUs (Intel Xeon 6975P-C).", "r²SCAN relaxation of the perfect supercell, and band edges in the primitive cell, in our DFT code (168 atoms): 12 s on 32 vCPUs (AMD EPYC)."]}